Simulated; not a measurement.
{"formula": "AgCu(NH3)4(SCN)3", "space_group": "C2/m", "property": "refractive index and optical absorption", "method": {"name": "r²SCAN+rVV10 by independent particles, moved to HSE06's gap, without excitons, local fields, phonons or spin–orbit coupling", "program": "dft", "known_error": "We have no test on magnets, and in our tests on 54 other crystals with direct gaps over 1.2 eV, it missed the refractive index measured below the gap by 3% on average."}, "notes": ["In a magnet one shift for all transitions is crude, and those within an ion's own shell, which colour many such crystals, are missing. Local fields, which are strong in a molecule or a molecular ion, would lower the index most along its bonds, and can halve the birefringence.", "The onsets share the error of HSE06's gap. In our tests on 44 magnetic insulators of 3d metals, HSE06 missed the measured gap, mostly an edge of absorption, by 0.7 eV on average, and was usually too wide.", "Coordinates of k are in the reciprocal axes of the conventional cell.", "The remaining notes are on the crystal's structure and ground state.", "Without a U, the gap in r²SCAN+rVV10 of a compound with moments on an open d shell can be several times too narrow.", "r²SCAN+rVV10 can choose the wrong magnetic order, or give one to a crystal that really has none."], "caution": "The crystal's structure or ground state is in some doubt; see the notes after the results.", "structure": {"cell": {"a": 11.422, "b": 20.814, "c": 5.38, "beta": 108.13}, "sites": [["Ag", "4g", 0, 0.0713, 0], ["Cu", "4g", 0, 0.3347, 0], ["C", "4i", 0.2736, 0, 0.2243], ["C", "8j", 0.237, 0.1572, 0.0304], ["N", "4i", 0.3589, 0, 0.1464], ["N", "8j", 0.0773, 0.405, 0.2577], ["N", "8j", 0.084, 0.266, 0.2582], ["N", "8j", 0.1782, 0.3282, 0.7891], ["H", "8j", 0.0098, 0.4373, 0.2574], ["H", "8j", 0.0267, 0.2279, 0.251], ["H", "8j", 0.1124, 0.2824, 0.4467], ["H", "8j", 0.1177, 0.3891, 0.4441], ["H", "8j", 0.1421, 0.4296, 0.2019], ["H", "8j", 0.16, 0.2484, 0.2207], ["S", "4i", 0.1591, 0, 0.3484], ["S", "8j", 0.124, 0.1379, 0.7693]], "relaxed_in": "r²SCAN+rVV10", "starting_structure": "a measured one from the Crystallography Open Database"}, "values": {"refractive_index_at_long_wavelengths": 1.81, "electronic_permittivity": 3.26, "refractive_index_at_589_nm": 1.84, "refractive_index_at_589_nm_by_polarisation": {"along b": 1.72, "at 18° from c": 1.78, "at 36° from a": 2.01}, "birefringence_at_long_wavelengths": 0.27, "birefringence_at_589_nm": 0.293, "abbe_number": 31, "onset_of_direct_absorption_at_1_per_μm_eV": 3.62, "onset_above_band_gap_eV": 0.05, "onset_of_direct_absorption_at_10_per_μm_eV": 5.86, "direct_absorption_at_589_nm_per_μm": 0, "efficiency_of_an_ideal_solar_cell_0.5_μm_thick_by_direct_absorption_percent": 0.4}, "ground_state": {"method": "r²SCAN+rVV10", "program": "dft", "energy_above_hull_meV_per_atom": 93, "magnetic_order": "antiferromagnetic", "kind_of_order_is_decided_in_this_method": false}, "notes_on_the_results": {"notes": ["Every transition is moved up by 1.74 eV, which makes the least direct gap 3.62 eV, as in HSE06. The band gap in HSE06 is 3.57 eV, and without phonons nothing is absorbed between the two.", "The transition across r²SCAN+rVV10's least direct gap, at a point near k = (0.33, 0, 0.13), is forbidden or nearly so: its Kane energy 2|p|²/m is under 0.01 eV. The first transition at that point whose mean Kane energy is 1 eV or more lies 2.81 eV higher.", "Some polarisation reaches 1 per μm at 3.62 eV, and at 4.15 eV all of them do, a spread of 0.53 eV. The first polarisation lies along b and the last at 26° from a, 90° apart. In between, the strongest absorption falls back to 0.01 per μm, at 3.75 eV.", "Up to 11 eV, the mean ε₂, smoothed by 0.1 eV, has peaks of 0.19 at 4.2 eV, 5.5 at 6.9 eV and 3.5 at 8.1 eV.", "The remaining notes are on the crystal's structure and ground state.", "Its volume ends 6% smaller than in the measured structure from which it began. The calculation leaves out thermal and zero-point expansion.", "The magnetic order is undecided, since the lowest states are too close to rank with confidence.", "The gap depends on the order: in r²SCAN+rVV10 and on the same k-points, another state, with a net moment of 1.0 μB per formula unit, has a gap that is 0.10 eV narrower."]}, "run_times": {"this_property": ["HSE06 single point with band energies (54 atoms, 12 k-points, bands at 7 k-points, spin-polarised): 1.8 min on 32 vCPUs (Intel Xeon).", "r²SCAN+rVV10 single point with independent-particle optics (54 atoms, 63 k-points, 255 bands, k·p interpolation between the k-points, spin-polarised): 4.9 min on 16 vCPUs (Intel Xeon).", "r²SCAN+rVV10 single point with independent-particle optics (54 atoms, 63 k-points, 1 k-point for the optics, 72 empty bands, spin-polarised): 3.7 min on 16 vCPUs (Intel Xeon).", "Together these used 3.2 vCPU-hours."]}}